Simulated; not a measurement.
{"formula": "LaYRh", "space_group": "P2_1/c", "property": "relaxed structure and formation energy", "method": {"name": "r²SCAN", "program": "dft", "known_error": "On alloys and other crystals with few anions or none in our tests, it missed measured formation enthalpies by 0.05 eV per atom and volumes by 1.5% on average. Its competing phases and elements may have used any of our builds. Put on one zero, their energies agreed within 0.13 meV per atom in nine of ten, but about one magnetic run in fifty ended in another state."}, "notes": ["A learned potential took the relaxation's first steps, and DFT finished it. No distortion of lower symmetry was looked for, except any that an order of spins or orbitals brings, so the crystal may be unstable against one.", "The hull is built from a list of measured and predicted phases of these elements, in the same method. Most of those were relaxed by a learned potential and then loosely by DFT, which in a few left the potential's cell as it was.", "In our tests the cohesive energies of 22 transition metals missed by 0.4 eV per atom on average, and a compound carries its elements' errors in proportion.", "The states at the Fermi level are averaged over about 0.1 eV.", "The formation energy is relative to double hcp La, hcp Y (ferromagnetic in r²SCAN, unlike the real metal; the moments lower that metal by about 40 meV per Y atom) and fcc Rh.", "Our list of phases has no other structure of this formula, so none was compared."], "values": {"formation_energy_eV_per_atom": -0.585, "energy_above_hull_meV_per_atom": 63, "cohesive_energy_eV_per_atom": 5.08, "band_gap_eV": 0.0, "states_at_fermi_level_per_eV_per_atom": 0.71, "unenhanced_sommerfeld_coefficient_mJ_per_K2_per_mol_of_atoms": 1.68, "density_g_per_cm3": 6.03, "volume_Å3_per_atom": 30.38, "magnetic_order": "none", "dimensions_of_bonding": 3, "is_polar": false, "nearest_neighbours_Å": {"Y–Rh": 2.78, "La–Rh": 2.82}, "neighbours": {"La": "3 Rh (1 at 2.82, 1 at 2.83 and 1 at 2.86 Å) and 1 La at 3.81 Å", "Y": "3 Rh (1 at 2.78, 1 at 2.84 and 1 at 2.85 Å)", "Rh": "3 Y (1 at 2.78, 1 at 2.84 and 1 at 2.85 Å) and 3 La (1 at 2.82, 1 at 2.83 and 1 at 2.86 Å)"}, "shortest_distances_of_other_pairs_Å": {"Y–Y": 3.8, "La–Y": 3.93}, "lowest_mixture_of_other_formulas": [{"formula": "La7Rh3", "space_group": "P6_3mc", "share_of_atoms": 0.476, "formation_energy_eV_per_atom": -0.572, "structure_is_from": "the Materials Project"}, {"formula": "Y5Rh3", "space_group": "P4/ncc", "share_of_atoms": 0.457, "formation_energy_eV_per_atom": -0.737, "structure_is_by_analogy": true}, {"formula": "Y5Rh2", "space_group": "C2/c", "share_of_atoms": 0.067, "formation_energy_eV_per_atom": -0.586, "structure_is_by_analogy": true}], "energy_above_that_mixture_meV_per_atom": 63}, "structure": {"cell": {"a": 6.616, "b": 7.022, "c": 10.249, "beta": 130.03}, "sites": [["La", "4e", 0.1458, 0.079, 0.3849], ["Y", "4e", 0.375, 0.5756, 0.6151], ["Rh", "4e", 0.3553, 0.747, 0.3554]], "relaxed_in": "r²SCAN", "before_relaxation": {"source": "a calculated one from the Alexandria database", "space_group": "P2_1/c", "cell": {"a": 6.607, "b": 7.053, "c": 10.243, "beta": 129.75}, "sites": [["La", "4e", 0.144, 0.0808, 0.3846], ["Y", "4e", 0.3733, 0.5762, 0.6159], ["Rh", "4e", 0.3574, 0.7472, 0.3579]]}}, "notes_on_the_results": {"notes": ["No lower state came from starting with parallel spins."]}, "run_times": {"relaxation_and_ground_state": ["The learned potential PET-MAD, first guess at the structure, which DFT may not use (12 atoms): 11 s on 4 vCPUs (AMD EPYC).", "r²SCAN single point, 2 runs (12 atoms): 14 s (96 k-points, light settings) and 28 s (36 k-points, spin-polarised) on 4 vCPUs (AMD EPYC).", "r²SCAN single point, 3 runs (12 atoms): from 10 s (240 k-points) to 16 s (96 k-points, spin-polarised, light settings) on 16 vCPUs (AMD EPYC), summing to 38 s.", "r²SCAN relaxation (12 atoms, 120 k-points, 5 steps): 12 s on 16 vCPUs (AMD EPYC).", "r²SCAN single point with band energies (12 atoms, 120 k-points, bands at 198 k-points): 33 s on 16 vCPUs (Intel Xeon).", "Together these used 26 vCPU-minutes."]}}